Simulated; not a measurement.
{"material": "P-3m1 CaMg₂As₂(10-11) on R3m KNO₃(11-20)", "family": "junctions of semiconductors and insulators", "design": {"substrate": "KNO3", "film": "CaMg2As2", "fit": 1}, "method": "One abrupt interface between two stoichiometric slabs in vacuum, at 0 K, with the film strained to the substrate. Indices are on the axes of each space group's standard setting. Each crystal was relaxed beforehand in r²SCAN+rVV10 in VASP. The learned potential PET-MAD ranked its faces and endings, and with D3 chose the arrangement, and but for magnetic metals and some other magnets set the film's thinning and inner displacements and each slab's far face, which DFT holds as they are. r²SCAN+rVV10 in our DFT code (PAW, 480 eV, dipole correction) relaxed up to 6 Å on each side of the interface, and the same atoms of each slab alone, for up to three pairs of endings. The values are those of the pair with the highest work of separation less the cost of its two cuts, which is the potential's less what the bare slabs gain in DFT. Band edges are those of the unstrained bulk crystals in HSE06, plus any spin–orbit shift from r²SCAN in VASP, lined up by the atoms' potentials in each slab's middle, and followed to the interface along any field there.", "check_against_measurements": {"summary": "The valence offsets were compared with published measurements on 103 pairs, whatever face was measured, and the conduction offsets on 40, many of them derived from measured gaps. They were 0.91 and 0.93 eV off (root mean square). Half of the valence offsets were within 0.38 eV, but 19 missed by over 1 eV, and the worst by 3.9 eV. Sorted afterwards, those with a face that is said to be made neutral by a partly filled plane, or with a warning of a field, did no better than predicting no change, and those with a gap of over 6 eV were about 1.2 eV off. The work and the dipole are unchecked. About a fifth of the library was added after this comparison: most of its magnets, ordered alloys and semimetals, every crystal of over 24 atoms, and those with Pr, Nd or a noble gas.", "properties": {"valence offset": {"bar": "missed, with a mean error in a change of 0.92 eV, against a bar of 0.35 and 1.76 for predicting no change", "least_change_taken_as_resolved": "0.95 eV"}, "conduction offset": {"bar": "missed, with a mean error in a change of 0.70 eV, against a bar of 0.35 and 1.42 for predicting no change", "least_change_taken_as_resolved": "0.95 eV"}}}, "warnings": ["Nothing tests how far the two crystals would react in time, or whether this interface could be grown. Other faces, endings or oxygen contents can give very different values."], "caution": "Some of these results are doubtful; see the notes after them.", "substrate": {"formula": "KNO3", "space_group": "R3m", "lattice_lengths_A": [5.436, 5.436, 8.236], "face": "(11-20)", "cells_in_the_ending": 1, "outer_planes_before_relaxing": "O, KNO at 1.1 Å, O at 2.2 Å, O at 2.7 Å", "on_the_relaxed_bare_face": "each element's outermost atom lies at a depth of 0.0 Å for O, 0.8 Å for K and 0.9 Å for N", "hse06_gap_eV": 5.05, "r2scan_rvv10_gap_without_spin_orbit_coupling_eV": 3.55, "spin_orbit_coupling_included": false, "bare_ionisation_energy_eV": 7.63, "bare_electron_affinity_eV": 2.58}, "film": {"formula": "CaMg2As2", "space_group": "P-3m1", "lattice_lengths_A": [4.335, 4.335, 7.099], "face": "(10-11)", "cells_in_the_ending": 1, "outer_planes_before_relaxing": "Mg, CaAs at 0.9 Å, As at 1.3 Å, Mg at 2.0 Å", "on_the_relaxed_bare_face": "each element's outermost atom lies at a depth of 0.0 Å for Mg, 0.4 Å for As and 0.8 Å for Ca", "note": "The lattice lengths are the unstrained crystal's, and the bare levels the strained film's.", "hse06_gap_eV": 1.84, "r2scan_rvv10_gap_without_spin_orbit_coupling_eV": 1.64, "spin_orbit_coupling_included": true, "bare_ionisation_energy_eV": 3.98, "bare_electron_affinity_eV": 2.14}, "fit": "3 cells of CaMg₂As₂(10-11) on 4 of KNO₃(11-20), with [11-2-3] along [0001], in 103.4 Å² and 230 atoms; the film is strained by +2.0% and −2.9% in the plane and +0.5% along its normal", "values": {"valence_offset_eV": 4.46, "conduction_offset_eV": 1.25, "work_of_separation_J_per_m2": 0.47, "shortest_distance_across_A": 2.11, "interface_dipole_eV": 0.81, "alignment": "staggered (type II), with the lower conduction edge in KNO₃ and the higher valence edge in CaMg₂As₂"}, "standard_errors": {"valence_offset_eV": 0.2, "conduction_offset_eV": 0.2, "interface_dipole_eV": 0.2}, "definitions": {"valence_offset_eV": "The film's valence edge less the substrate's.", "conduction_offset_eV": "The film's conduction edge less the substrate's.", "work_of_separation_J_per_m2": "The energy to part the interface into two relaxed slabs, with the film still strained.", "shortest_distance_across_A": "The shortest distance between an atom of the substrate and one of the film.", "interface_dipole_eV": "How far joining raises the film's levels against the substrate's, from where a common vacuum level puts them.", "standard_errors": "Rough allowances for tied endings, a field in a slab, charge in r²SCAN's bands or a semimetal's gap on the k-mesh. They aren't statistical, and leave out the method's own error."}, "search": ["the learned potential PET-MAD, with D3's dispersion, relaxed 32 placings, and has a work of separation of 0.64 J/m² for this one", "KNO₃ ends, before relaxing and in one cell of its face, in O, KNO at 1.1 Å, O at 2.2 Å, O at 2.7 Å", "CaMg₂As₂ ends, before relaxing and in one cell of its face, in Mg, CaAs at 0.9 Å, As at 1.3 Å, Mg at 2.0 Å"], "other_endings": [], "bonding": "shortest distance across 2.11 Å (Mg–O, the film's atom first); contacts within 1.17 times their covalent radii and 0.7 Å of both atoms' shortest: Mg–O 3.9 per nm² at 2.11–2.38 Å, Ca–O 1.0 per nm² at 2.46 Å, As–K 3.9 per nm² at 3.41–3.74 Å, Ca–K 1.0 per nm² at 4.03 Å", "structure": {"cell_A": [[5.423, 6.199, 0.0], [-11.257, 6.199, 0.0], [0.0, 0.0, 51.84]], "symbols": "O K N O O O K N O O O K N O O O K N O O O K N O O O K N O O O K N O O O K N O O O K N O O O K N O O O K N O O O K N O O O K N O O O K N O O O K N O O O K N O O O K N O O O K N O O O K N O O O K N O O O K N O O O K N O O O K N O O O K N O O O K N O O O K N O O O K N O O O K N O O Mg As Ca As Mg Mg As Ca As Mg Mg As Ca As Mg Mg As Ca As Mg Mg As Ca As Mg Mg As Ca As Mg Mg As Ca As Mg Mg As Ca As Mg Mg As Ca As Mg Mg As Ca As Mg Mg As Ca As Mg Mg As Ca As Mg Mg As Ca As Mg Mg As Ca As Mg Mg As Ca As Mg Mg As Ca As Mg Mg As Ca As Mg Mg As Ca As Mg", "substrate_atoms": 140, "positions_from_the_learned_potential_A": [[-3.81, 10.78, 6.71], [-7.14, 6.21, 7.57], [-3.83, 9.93, 7.64], [-3.13, 8.9, 7.57], [-4.53, 10.15, 8.66], [-5.14, 7.01, 9.22], [-2.34, 9.23, 10.31], [-4.67, 6.59, 10.3], [-7.88, 5.78, 10.29], [-5.13, 7.0, 11.39], [-4.49, 10.12, 11.96], [-7.15, 6.13, 13.06], [-4.03, 9.7, 13.06], [-3.07, 8.88, 13.06], [-4.49, 10.12, 14.15], [-5.12, 7.02, 14.68], [-2.35, 9.23, 15.78], [-4.66, 6.6, 15.78], [-7.87, 5.78, 15.78], [-5.12, 7.02, 16.87], [-4.49, 10.12, 17.4], [-7.15, 6.13, 18.49], [-4.03, 9.7, 18.49], [-3.07, 8.88, 18.49], [-4.49, 10.12, 19.59], [-5.08, 6.98, 20.23], [-2.33, 9.27, 21.2], [-4.61, 6.66, 21.34], [-7.87, 5.83, 21.19], [-5.06, 7.2, 22.39], [-4.43, 10.33, 22.97], [-7.13, 6.07, 23.8], [-4.04, 9.9, 24.08], [-2.99, 9.24, 24.17], [-4.71, 10.19, 25.11], [-5.06, 4.58, 6.71], [-2.97, 6.21, 7.57], [-5.08, 3.73, 7.64], [-4.38, 2.7, 7.57], [-5.78, 3.95, 8.66], [-0.97, 7.01, 9.22], [-3.6, 3.03, 10.31], [-0.5, 6.59, 10.3], [-3.71, 5.78, 10.29], [-0.96, 7.0, 11.39], [-5.75, 3.92, 11.96], [-2.98, 6.13, 13.06], [-5.28, 3.5, 13.06], [-4.32, 2.68, 13.06], [-5.75, 3.92, 14.15], [-0.95, 7.02, 14.68], [-3.6, 3.03, 15.78], [-0.49, 6.6, 15.78], [-3.7, 5.78, 15.78], [-0.95, 7.02, 16.87], [-5.75, 3.92, 17.4], [-2.98, 6.13, 18.49], [-5.28, 3.5, 18.49], [-4.32, 2.68, 18.49], [-5.75, 3.92, 19.59], [-0.9, 7.0, 20.3], [-3.58, 3.04, 21.12], [-0.44, 6.61, 21.39], [-3.67, 5.84, 21.42], [-0.88, 7.11, 22.47], [-5.66, 4.0, 22.84], [-2.95, 6.61, 24.03], [-4.9, 3.86, 23.81], [-4.16, 2.88, 23.93], [-4.86, 4.81, 24.68], [3.28, 4.58, 6.71], [5.37, 6.21, 7.57], [3.26, 3.73, 7.64], [-7.3, 8.9, 7.57], [2.56, 3.95, 8.66], [-9.31, 7.01, 9.22], [-6.51, 9.23, 10.31], [-8.84, 6.59, 10.3], [4.63, 5.78, 10.29], [-9.3, 7.0, 11.39], [2.59, 3.92, 11.96], [5.36, 6.13, 13.06], [3.06, 3.5, 13.06], [-7.24, 8.88, 13.06], [2.59, 3.92, 14.15], [-9.29, 7.02, 14.68], [-6.52, 9.23, 15.78], [-8.83, 6.6, 15.78], [4.64, 5.78, 15.78], [-9.29, 7.02, 16.87], [2.59, 3.92, 17.4], [5.36, 6.13, 18.49], [3.06, 3.5, 18.49], [-7.24, 8.88, 18.49], [2.59, 3.92, 19.59], [-9.33, 7.01, 20.1], [-6.46, 9.29, 21.19], [-8.83, 6.64, 21.17], [4.59, 5.76, 21.39], [-9.24, 7.13, 22.26], [2.06, 3.64, 23.83], [0.05, 0.11, 23.98], [-8.45, 8.92, 24.2], [-7.26, 8.87, 23.88], [-8.94, 7.98, 24.92], [-0.89, 4.58, 6.71], [1.2, 6.21, 7.57], [-0.91, 3.73, 7.64], [-0.21, 2.7, 7.57], [-1.61, 3.95, 8.66], [3.2, 7.01, 9.22], [0.57, 3.03, 10.31], [3.67, 6.59, 10.3], [0.46, 5.78, 10.29], [3.21, 7.0, 11.39], [-1.58, 3.92, 11.96], [1.19, 6.13, 13.06], [-1.11, 3.5, 13.06], [-0.15, 2.68, 13.06], [-1.58, 3.92, 14.15], [3.22, 7.02, 14.68], [0.57, 3.03, 15.78], [3.68, 6.6, 15.78], [0.47, 5.78, 15.78], [3.22, 7.02, 16.87], [-1.58, 3.92, 17.4], [1.19, 6.13, 18.49], [-1.11, 3.5, 18.49], [-0.15, 2.68, 18.49], [-1.58, 3.92, 19.59], [3.21, 7.0, 20.27], [0.57, 3.05, 21.13], [3.63, 6.56, 21.37], [0.47, 5.76, 21.44], [3.13, 6.96, 22.45], [-1.47, 3.83, 22.86], [1.13, 6.27, 24.14], [-1.3, 3.63, 24.07], [-0.92, 2.52, 24.51], [-1.47, 4.54, 24.92], [-6.46, 6.33, 45.13], [-3.96, 6.48, 44.67], [-4.91, 9.52, 44.3], [-7.54, 4.18, 44.12], [-5.08, 4.27, 43.29], [-3.84, 6.88, 42.05], [-5.1, 9.1, 41.31], [-2.28, 10.04, 41.03], [-4.9, 4.75, 40.71], [-6.16, 6.96, 40.02], [-4.92, 9.52, 38.71], [-2.44, 9.66, 37.97], [-5.05, 4.38, 37.69], [-5.99, 7.37, 37.42], [-3.51, 7.51, 36.68], [-2.27, 10.07, 35.37], [-5.21, 4.01, 34.63], [-6.15, 7.0, 34.36], [-3.34, 7.92, 34.08], [-4.61, 10.12, 33.35], [-5.04, 4.42, 32.03], [-6.3, 6.64, 31.33], [-3.51, 7.55, 30.95], [-0.7, 8.49, 30.77], [-7.39, 4.54, 29.96], [-6.12, 7.09, 28.67], [-3.65, 7.13, 27.83], [-0.87, 8.07, 27.85], [-7.26, 4.97, 27.37], [-4.75, 4.91, 26.75], [1.05, 2.2, 45.13], [-7.71, 8.55, 44.67], [2.6, 5.39, 44.3], [-0.04, 0.05, 44.12], [-8.84, 6.34, 43.29], [-7.59, 8.94, 42.05], [2.41, 4.97, 41.31], [-6.03, 12.1, 41.03], [-8.65, 6.82, 40.71], [1.34, 2.83, 40.02], [2.58, 5.39, 38.71], [-6.19, 11.73, 37.97], [-8.8, 6.45, 37.69], [1.51, 3.24, 37.42], [-7.26, 9.58, 36.68], [-6.03, 12.14, 35.37], [-8.96, 6.07, 34.63], [1.35, 2.86, 34.36], [-7.09, 9.99, 34.08], [2.89, 5.99, 33.35], [-8.8, 6.49, 32.03], [1.19, 2.5, 31.36], [-7.25, 9.59, 31.01], [-4.43, 10.53, 30.76], [0.15, 0.33, 30.02], [1.3, 2.97, 28.75], [-7.42, 9.31, 28.04], [-4.63, 10.11, 27.49], [0.22, 0.79, 27.47], [-8.56, 7.29, 26.83], [-2.71, 4.26, 45.13], [-0.2, 4.42, 44.67], [-1.16, 7.46, 44.3], [-3.79, 2.12, 44.12], [-1.33, 2.2, 43.29], [-0.09, 4.81, 42.05], [-1.34, 7.04, 41.31], [1.47, 7.97, 41.03], [-1.15, 2.69, 40.71], [-2.41, 4.9, 40.02], [-1.17, 7.46, 38.71], [1.31, 7.59, 37.97], [-1.3, 2.32, 37.69], [-2.24, 5.31, 37.42], [0.24, 5.44, 36.68], [1.48, 8.0, 35.37], [-1.46, 1.94, 34.63], [-2.4, 4.93, 34.36], [0.41, 5.86, 34.08], [-0.86, 8.06, 33.35], [-1.29, 2.35, 32.03], [-2.55, 4.57, 31.34], [0.25, 5.47, 31.0], [3.07, 6.41, 30.81], [-3.62, 2.43, 30.04], [-2.38, 4.97, 28.69], [0.12, 5.16, 27.93], [2.91, 6.02, 27.92], [-3.47, 2.74, 27.47], [-1.0, 3.05, 26.6]], "relaxed_positions_A": [[-3.81, 10.78, 6.71], [-7.14, 6.21, 7.57], [-3.83, 9.93, 7.64], [-3.13, 8.9, 7.57], [-4.53, 10.15, 8.66], [-5.14, 7.01, 9.22], [-2.34, 9.23, 10.31], [-4.67, 6.59, 10.3], [-7.88, 5.78, 10.29], [-5.13, 7.0, 11.39], [-4.49, 10.12, 11.96], [-7.15, 6.13, 13.06], [-4.03, 9.7, 13.06], [-3.07, 8.88, 13.06], [-4.49, 10.12, 14.15], [-5.12, 7.02, 14.68], [-2.35, 9.23, 15.78], [-4.66, 6.6, 15.78], [-7.87, 5.78, 15.78], [-5.12, 7.02, 16.87], [-4.49, 10.12, 17.4], [-7.15, 6.13, 18.49], [-4.03, 9.7, 18.49], [-3.07, 8.88, 18.49], [-4.49, 10.12, 19.59], [-5.08, 7.0, 20.18], [-2.35, 9.25, 21.26], [-4.58, 6.65, 21.28], [-7.85, 5.8, 21.13], [-4.99, 7.19, 22.34], [-4.49, 10.33, 22.87], [-7.14, 6.04, 23.84], [-4.05, 9.91, 23.98], [-2.95, 9.32, 24.02], [-4.71, 10.13, 25.02], [-5.06, 4.58, 6.71], [-2.97, 6.21, 7.57], [-5.08, 3.73, 7.64], [-4.38, 2.7, 7.57], [-5.78, 3.95, 8.66], [-0.97, 7.01, 9.22], [-3.6, 3.03, 10.31], [-0.5, 6.59, 10.3], [-3.71, 5.78, 10.29], [-0.96, 7.0, 11.39], [-5.75, 3.92, 11.96], [-2.98, 6.13, 13.06], [-5.28, 3.5, 13.06], [-4.32, 2.68, 13.06], [-5.75, 3.92, 14.15], [-0.95, 7.02, 14.68], [-3.6, 3.03, 15.78], [-0.49, 6.6, 15.78], [-3.7, 5.78, 15.78], [-0.95, 7.02, 16.87], [-5.75, 3.92, 17.4], [-2.98, 6.13, 18.49], [-5.28, 3.5, 18.49], [-4.32, 2.68, 18.49], [-5.75, 3.92, 19.59], [-0.93, 7.01, 20.22], [-3.61, 2.99, 21.16], [-0.49, 6.59, 21.31], [-3.67, 5.8, 21.33], [-0.93, 7.04, 22.4], [-5.67, 3.99, 22.77], [-2.94, 6.71, 24.22], [-4.88, 3.87, 23.73], [-4.16, 2.87, 23.86], [-4.83, 4.83, 24.58], [3.28, 4.58, 6.71], [5.37, 6.21, 7.57], [3.26, 3.73, 7.64], [-7.3, 8.9, 7.57], [2.56, 3.95, 8.66], [-9.31, 7.01, 9.22], [-6.51, 9.23, 10.31], [-8.84, 6.59, 10.3], [4.63, 5.78, 10.29], [-9.3, 7.0, 11.39], [2.59, 3.92, 11.96], [5.36, 6.13, 13.06], [3.06, 3.5, 13.06], [-7.24, 8.88, 13.06], [2.59, 3.92, 14.15], [-9.29, 7.02, 14.68], [-6.52, 9.23, 15.78], [-8.83, 6.6, 15.78], [4.64, 5.78, 15.78], [-9.29, 7.02, 16.87], [2.59, 3.92, 17.4], [5.36, 6.13, 18.49], [3.06, 3.5, 18.49], [-7.24, 8.88, 18.49], [2.59, 3.92, 19.59], [-9.29, 7.0, 20.04], [-6.46, 9.29, 21.26], [-8.82, 6.6, 21.12], [4.61, 5.78, 21.26], [-9.29, 7.03, 22.2], [1.93, 3.58, 23.65], [-0.1, -0.01, 24.02], [-8.58, 8.86, 24.06], [-7.37, 8.84, 23.78], [-9.08, 7.94, 24.78], [-0.89, 4.58, 6.71], [1.2, 6.21, 7.57], [-0.91, 3.73, 7.64], [-0.21, 2.7, 7.57], [-1.61, 3.95, 8.66], [3.2, 7.01, 9.22], [0.57, 3.03, 10.31], [3.67, 6.59, 10.3], [0.46, 5.78, 10.29], [3.21, 7.0, 11.39], [-1.58, 3.92, 11.96], [1.19, 6.13, 13.06], [-1.11, 3.5, 13.06], [-0.15, 2.68, 13.06], [-1.58, 3.92, 14.15], [3.22, 7.02, 14.68], [0.57, 3.03, 15.78], [3.68, 6.6, 15.78], [0.47, 5.78, 15.78], [3.22, 7.02, 16.87], [-1.58, 3.92, 17.4], [1.19, 6.13, 18.49], [-1.11, 3.5, 18.49], [-0.15, 2.68, 18.49], [-1.58, 3.92, 19.59], [3.19, 7.02, 20.17], [0.6, 3.03, 21.18], [3.6, 6.53, 21.26], [0.43, 5.74, 21.32], [3.01, 6.81, 22.32], [-1.48, 3.71, 22.69], [1.03, 6.19, 24.25], [-1.35, 3.56, 23.91], [-1.07, 2.43, 24.42], [-1.47, 4.52, 24.71], [-6.5, 6.35, 45.02], [-4.0, 6.51, 44.56], [-4.95, 9.55, 44.19], [-7.59, 4.21, 44.01], [-5.13, 4.29, 43.18], [-3.89, 6.9, 41.94], [-5.14, 9.13, 41.2], [-2.32, 10.06, 40.92], [-4.94, 4.77, 40.6], [-6.2, 6.98, 39.91], [-4.97, 9.55, 38.6], [-2.48, 9.68, 37.86], [-5.09, 4.41, 37.58], [-6.04, 7.4, 37.31], [-3.55, 7.53, 36.57], [-2.32, 10.09, 35.26], [-5.25, 4.03, 34.52], [-6.19, 7.02, 34.25], [-3.39, 7.94, 33.98], [-4.65, 10.15, 33.24], [-5.09, 4.44, 31.92], [-6.35, 6.65, 31.16], [-3.56, 7.56, 30.87], [-0.75, 8.51, 30.65], [-7.43, 4.55, 29.84], [-6.17, 7.11, 28.52], [-3.7, 7.13, 27.63], [-0.93, 8.07, 27.78], [-7.33, 4.97, 27.2], [-4.81, 4.88, 26.69], [1.0, 2.22, 45.02], [-7.75, 8.57, 44.56], [2.55, 5.41, 44.19], [-0.08, 0.07, 44.01], [-8.88, 6.36, 43.18], [-7.64, 8.96, 41.94], [2.37, 4.99, 41.2], [-6.08, 12.13, 40.92], [-8.69, 6.84, 40.6], [1.3, 2.85, 39.91], [2.54, 5.41, 38.6], [-6.23, 11.75, 37.86], [-8.85, 6.47, 37.58], [1.47, 3.26, 37.31], [-7.31, 9.6, 36.57], [-6.07, 12.16, 35.26], [-9.01, 6.1, 34.52], [1.31, 2.89, 34.25], [-7.14, 10.01, 33.98], [2.85, 6.01, 33.24], [-8.84, 6.51, 31.92], [1.14, 2.52, 31.2], [-7.29, 9.6, 30.89], [-4.48, 10.54, 30.62], [0.1, 0.35, 29.91], [1.24, 2.99, 28.59], [-7.49, 9.32, 27.82], [-4.68, 10.13, 27.48], [0.14, 0.77, 27.33], [-8.64, 7.26, 26.74], [-2.75, 4.29, 45.02], [-0.25, 4.44, 44.56], [-1.2, 7.48, 44.19], [-3.83, 2.14, 44.01], [-1.37, 2.23, 43.18], [-0.13, 4.83, 41.94], [-1.39, 7.06, 41.2], [1.43, 7.99, 40.92], [-1.19, 2.71, 40.6], [-2.45, 4.92, 39.91], [-1.22, 7.48, 38.6], [1.27, 7.61, 37.86], [-1.34, 2.34, 37.58], [-2.28, 5.33, 37.31], [0.2, 5.47, 36.57], [1.44, 8.03, 35.26], [-1.5, 1.96, 34.52], [-2.44, 4.95, 34.25], [0.37, 5.88, 33.98], [-0.9, 8.08, 33.24], [-1.34, 2.37, 31.92], [-2.6, 4.58, 31.17], [0.2, 5.49, 30.91], [3.02, 6.42, 30.69], [-3.66, 2.43, 29.92], [-2.42, 4.98, 28.55], [0.05, 5.17, 27.71], [2.85, 6.01, 27.85], [-3.54, 2.71, 27.32], [-1.07, 3.02, 26.5]], "largest_force_eV_per_A": 0.239}, "notes_on_the_results": {"warnings": ["In r²SCAN's narrower gaps the two crystals' bands overlap, so charge that passes between them may make the offsets too small.", "The joined cell has rearranged, moving an atom of O in KNO₃ by 2.2 Å, and another search could end elsewhere.", "The calculated cell of KNO₃ differs in shape from its measured one by over 5%, so the fit and the strains may not be the real crystal's."]}, "run_times": ["structure search with the learned potential PET-MAD and D3 (230 atoms): 986 s on 16 vCPUs (AMD EPYC).", "r²SCAN+rVV10 potentials and edges of a bulk crystal in our DFT code, 2 runs (5 atoms): 4 to 8 s each on 16 vCPUs (AMD EPYC).", "HSE06 band edges of a bulk crystal in our DFT code, 2 runs (5 atoms): 8 to 14 s each on 16 vCPUs (AMD EPYC).", "r²SCAN+rVV10 relaxation of a slab in our DFT code, 3 runs (90 to 230 atoms): 120 to 1,592 s each on 16 vCPUs (Intel Xeon).", "r²SCAN+rVV10 single point of a slab in our DFT code, 3 runs (90 to 230 atoms): 187 to 279 s each on 16 vCPUs (AMD EPYC, Intel Xeon)."]}